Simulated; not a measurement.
{"material": "amorphous Ta₀.₈Ge₀.₂O₂.₄ on 4H-SiC", "family": "amorphous insulators on GaN and silicon carbide", "design": {"channel": "4H-SiC", "host": "Ta", "guest": "Ge", "share": 0.2, "nitrogen": 0}, "what": "one periodic stack of amorphous Ta₀.₈Ge₀.₂O₂.₄ and 4H-SiC(0001), with two interfaces", "formula": "Ta24C120Ge6H24O84Si120", "method": "Quenched from the melt with the learned potential PET-MAD, and partly relaxed in r²SCAN with the channel's inner planes held. The barriers use this stack's line-up, HSE06 edges for the channel, and dielectric-dependent PBE0 edges for the vibrating glass. The channel is two mirrored halves, whose backs are capped with hydrogen and face each other across a gap.", "check_against_measurements": {"summary": "Barriers for holes were compared with 18 photoemission values from three groups, mostly of simple oxides on GaN. A change of insulator within one group's values was 0.63 eV off, against 1.03 eV for predicting no change, but among the metal oxides alone it was hardly better than predicting no change. Barriers for electrons failed the same check (1.6 eV off, no better than no change), and oxynitrides, the interface's own dipole and the other properties are unchecked.", "properties": {"barrier for holes": {"bar": "missed, with an error in a change of 0.63 eV, where 0.5 was allowed and predicting no change gives 1.03", "least_change_taken_as_resolved": "0.65 eV"}}, "failed": {"barrier for electrons": "an error in a change of 1.63 eV, against a bar of 0.50 and 1.60 for predicting no change"}}, "known_limit": "Against 12 measured cases on GaN and SiC, ten of this method's conduction edges were within about 0.8 eV, as often high as low. MgO's was about 3 eV too low, and that of an oxide of Al and Ti 1.5 eV too high. So a change in the barrier for electrons between insulators was no better than predicting none.", "caveats": ["By our own rule, a cell is partly crystallised if its cations' strongest Bragg peak is over half a perfect crystal's. Glassy ones have 0.15 to 0.4 of it, and some lie between.", "The hybrid's gaps of these glasses can miss those of real films by about 2 eV either way. Silica's is 9.9 eV against a measured 8.9 (Afanas'ev and Stesmans, 2000), and MgO's barriers on GaN are 2.3 eV for holes and 0.1 for electrons, against a measured 1.2 and 2.8 (Supardan and colleagues, 2019)."], "quench_ps": 13.8, "partly_crystallised": false, "strongest_bragg_peak_of_the_cations": 0.234, "barriers_ev": {"electrons": 0.525, "holes": 2.128}, "r2scan_gap_at_one_k_point_ev": 2.854, "largest_force_left_ev_angstrom": 0.428, "structure_from_learned_potential": {"lattice_angstrom": [[9.228, 5.328, 0.0], [-9.228, 5.328, 0.0], [0.0, 0.0, 47.007]], "sites_fractional": [["Si", 0.002, 0.502, 0.583], ["Si", 0.1644, 0.8315, 0.5829], ["Si", 0.0006, 0.0021, 0.5834], ["Si", 0.1634, 0.3318, 0.5828], ["Si", 0.3345, 0.6704, 0.5838], ["Si", 0.3289, 0.1663, 0.5834], ["Si", 0.4994, 0.5021, 0.5835], ["Si", 0.661, 0.8313, 0.5836], ["Si", 0.4995, 0.0001, 0.5827], ["Si", 0.6629, 0.3295, 0.5834], ["Si", 0.8283, 0.665, 0.5827], ["Si", 0.8319, 0.1701, 0.5832], ["C", 0.1674, 0.667, 0.5693], ["C", 0.332, 0.0002, 0.5702], ["C", 0.1651, 0.1675, 0.5688], ["C", 0.3314, 0.501, 0.5707], ["C", 0.4987, 0.8338, 0.5694], ["C", 0.4981, 0.3337, 0.5704], ["C", 0.6643, 0.6681, 0.5691], ["C", 0.8304, 0.9999, 0.5712], ["C", 0.665, 0.1658, 0.5691], ["C", 0.8321, 0.4986, 0.5705], ["C", 0.9976, 0.833, 0.5701], ["C", 0.9987, 0.3342, 0.5694], ["Si", 0.167, 0.6666, 0.5295], ["Si", 0.3331, 0.0001, 0.5298], ["Si", 0.1665, 0.1669, 0.5293], ["Si", 0.3329, 0.5002, 0.53], ["Si", 0.4997, 0.8332, 0.5294], ["Si", 0.4996, 0.3334, 0.5299], ["Si", 0.6662, 0.6672, 0.5294], ["Si", 0.8326, 0.9998, 0.5301], ["Si", 0.6664, 0.1665, 0.5293], ["Si", 0.833, 0.4995, 0.5299], ["Si", 0.9995, 0.8334, 0.5298], ["Si", 0.9997, 0.3335, 0.5294], ["C", 0.1667, 0.5, 0.5161], ["C", 0.3333, 0.8333, 0.5161], ["C", 0.1667, 1.0, 0.5161], ["C", 0.3333, 0.3333, 0.5161], ["C", 0.5, 0.6667, 0.5161], ["C", 0.5, 0.1667, 0.5161], ["C", 0.6667, 0.5, 0.5161], ["C", 0.8333, 0.8333, 0.5161], ["C", 0.6667, 1.0, 0.5161], ["C", 0.8333, 0.3333, 0.5161], ["C", 0.0, 0.6667, 0.5161], ["C", 0.0, 0.1667, 0.5161], ["Si", 0.1667, 0.5, 0.4759], ["Si", 0.3333, 0.8333, 0.4759], ["Si", 0.1667, 1.0, 0.4759], ["Si", 0.3333, 0.3333, 0.4759], ["Si", 0.5, 0.6667, 0.4759], ["Si", 0.5, 0.1667, 0.4759], ["Si", 0.6667, 0.5, 0.4759], ["Si", 0.8333, 0.8333, 0.4759], ["Si", 0.6667, 1.0, 0.4759], ["Si", 0.8333, 0.3333, 0.4759], ["Si", 0.0, 0.6667, 0.4759], ["Si", 0.0, 0.1667, 0.4759], ["C", 0.1667, 0.6667, 0.4624], ["C", 0.3333, 0.0, 0.4624], ["C", 0.1667, 0.1667, 0.4624], ["C", 0.3333, 0.5, 0.4624], ["C", 0.5, 0.8333, 0.4624], ["C", 0.5, 0.3333, 0.4624], ["C", 0.6667, 0.6667, 0.4624], ["C", 0.8333, 0.0, 0.4624], ["C", 0.6667, 0.1667, 0.4624], ["C", 0.8333, 0.5, 0.4624], ["C", 0.0, 0.8333, 0.4624], ["C", 0.0, 0.3333, 0.4624], ["Si", 0.1667, 0.6667, 0.4223], ["Si", 0.3333, 0.0, 0.4223], ["Si", 0.1667, 0.1667, 0.4223], ["Si", 0.3333, 0.5, 0.4223], ["Si", 0.5, 0.8333, 0.4223], ["Si", 0.5, 0.3333, 0.4223], ["Si", 0.6667, 0.6667, 0.4223], ["Si", 0.8333, 0.0, 0.4223], ["Si", 0.6667, 0.1667, 0.4223], ["Si", 0.8333, 0.5, 0.4223], ["Si", 0.0, 0.8333, 0.4223], ["Si", 0.0, 0.3333, 0.4223], ["C", 1.0, 0.5, 0.409], ["C", 0.1667, 0.8333, 0.409], ["C", 0.0, 0.0, 0.409], ["C", 0.1667, 0.3333, 0.409], ["C", 0.3333, 0.6667, 0.409], ["C", 0.3333, 0.1667, 0.409], ["C", 0.5, 0.5, 0.409], ["C", 0.6667, 0.8333, 0.409], ["C", 0.5, 1.0, 0.409], ["C", 0.6667, 0.3333, 0.409], ["C", 0.8333, 0.6667, 0.409], ["C", 0.8333, 0.1667, 0.409], ["Si", 1.0, 0.5, 0.3687], ["Si", 0.1667, 0.8333, 0.3687], ["Si", 0.0, 0.0, 0.3687], ["Si", 0.1667, 0.3333, 0.3687], ["Si", 0.3333, 0.6667, 0.3687], ["Si", 0.3333, 0.1667, 0.3687], ["Si", 0.5, 0.5, 0.3687], ["Si", 0.6667, 0.8333, 0.3687], ["Si", 0.5, 1.0, 0.3687], ["Si", 0.6667, 0.3333, 0.3687], ["Si", 0.8333, 0.6667, 0.3687], ["Si", 0.8333, 0.1667, 0.3687], ["C", 0.1667, 0.6667, 0.3553], ["C", 0.3333, 0.0, 0.3553], ["C", 0.1667, 0.1667, 0.3553], ["C", 0.3333, 0.5, 0.3553], ["C", 0.5, 0.8333, 0.3553], ["C", 0.5, 0.3333, 0.3553], ["C", 0.6667, 0.6667, 0.3553], ["C", 0.8333, 0.0, 0.3553], ["C", 0.6667, 0.1667, 0.3553], ["C", 0.8333, 0.5, 0.3553], ["C", 0.0, 0.8333, 0.3553], ["C", 0.0, 0.3333, 0.3553], ["H", 0.1667, 0.6667, 0.3325], ["H", 0.3333, 0.0, 0.3325], ["H", 0.1667, 0.1667, 0.3325], ["H", 0.3333, 0.5, 0.3325], ["H", 0.5, 0.8333, 0.3325], ["H", 0.5, 0.3333, 0.3325], ["H", 0.6667, 0.6667, 0.3325], ["H", 0.8333, 0.0, 0.3325], ["H", 0.6667, 0.1667, 0.3325], ["H", 0.8333, 0.5, 0.3325], ["H", 0.0, 0.8333, 0.3325], ["H", 0.0, 0.3333, 0.3325], ["Si", 0.0066, 0.508, 0.999], ["Si", 0.1692, 0.8376, 0.0013], ["Si", 0.0012, 0.0107, 0.9996], ["Si", 0.1693, 0.3392, 0.0005], ["Si", 0.3363, 0.6777, 0.001], ["Si", 0.3346, 0.1725, 0.0003], ["Si", 0.5, 0.5038, 0.0008], ["Si", 0.6667, 0.8359, 0.9997], ["Si", 0.507, 0.0061, 0.0008], ["Si", 0.6655, 0.3323, 0.9991], ["Si", 0.8324, 0.6733, 0.9981], ["Si", 0.8364, 0.1727, 0.0014], ["C", 0.1682, 0.6712, 0.0146], ["C", 0.3375, 0.0061, 0.0128], ["C", 0.1689, 0.1723, 0.0139], ["C", 0.3347, 0.5072, 0.0134], ["C", 0.5038, 0.8389, 0.0141], ["C", 0.502, 0.3374, 0.0135], ["C", 0.6671, 0.6699, 0.0131], ["C", 0.8324, 0.0026, 0.0136], ["C", 0.6699, 0.1718, 0.0143], ["C", 0.8348, 0.5044, 0.0108], ["C", 0.0003, 0.8394, 0.0121], ["C", 0.0037, 0.3402, 0.0133], ["Si", 0.1667, 0.6669, 0.054], ["Si", 0.3342, 0.0013, 0.0534], ["Si", 0.1669, 0.1674, 0.0537], ["Si", 0.3334, 0.5012, 0.0536], ["Si", 0.5009, 0.8342, 0.0539], ["Si", 0.5005, 0.3339, 0.0535], ["Si", 0.6669, 0.6672, 0.0534], ["Si", 0.8329, 0.0, 0.0536], ["Si", 0.667, 0.1675, 0.0539], ["Si", 0.8335, 0.5009, 0.0525], ["Si", 0.9995, 0.8342, 0.053], ["Si", 0.0009, 0.3349, 0.0535], ["C", 0.1667, 0.5, 0.0668], ["C", 0.3333, 0.8333, 0.0668], ["C", 0.1667, 1.0, 0.0668], ["C", 0.3333, 0.3333, 0.0668], ["C", 0.5, 0.6667, 0.0668], ["C", 0.5, 0.1667, 0.0668], ["C", 0.6667, 0.5, 0.0668], ["C", 0.8333, 0.8333, 0.0668], ["C", 0.6667, 1.0, 0.0668], ["C", 0.8333, 0.3333, 0.0668], ["C", 0.0, 0.6667, 0.0668], ["C", 0.0, 0.1667, 0.0668], ["Si", 0.1667, 0.5, 0.1071], ["Si", 0.3333, 0.8333, 0.1071], ["Si", 0.1667, 1.0, 0.1071], ["Si", 0.3333, 0.3333, 0.1071], ["Si", 0.5, 0.6667, 0.1071], ["Si", 0.5, 0.1667, 0.1071], ["Si", 0.6667, 0.5, 0.1071], ["Si", 0.8333, 0.8333, 0.1071], ["Si", 0.6667, 1.0, 0.1071], ["Si", 0.8333, 0.3333, 0.1071], ["Si", 0.0, 0.6667, 0.1071], ["Si", 0.0, 0.1667, 0.1071], ["C", 0.1667, 0.6667, 0.1205], ["C", 0.3333, 0.0, 0.1205], ["C", 0.1667, 0.1667, 0.1205], ["C", 0.3333, 0.5, 0.1205], ["C", 0.5, 0.8333, 0.1205], ["C", 0.5, 0.3333, 0.1205], ["C", 0.6667, 0.6667, 0.1205], ["C", 0.8333, 0.0, 0.1205], ["C", 0.6667, 0.1667, 0.1205], ["C", 0.8333, 0.5, 0.1205], ["C", 0.0, 0.8333, 0.1205], ["C", 0.0, 0.3333, 0.1205], ["Si", 0.1667, 0.6667, 0.1607], ["Si", 0.3333, 0.0, 0.1607], ["Si", 0.1667, 0.1667, 0.1607], ["Si", 0.3333, 0.5, 0.1607], ["Si", 0.5, 0.8333, 0.1607], ["Si", 0.5, 0.3333, 0.1607], ["Si", 0.6667, 0.6667, 0.1607], ["Si", 0.8333, 0.0, 0.1607], ["Si", 0.6667, 0.1667, 0.1607], ["Si", 0.8333, 0.5, 0.1607], ["Si", 0.0, 0.8333, 0.1607], ["Si", 0.0, 0.3333, 0.1607], ["C", 1.0, 0.5, 0.174], ["C", 0.1667, 0.8333, 0.174], ["C", 0.0, 0.0, 0.174], ["C", 0.1667, 0.3333, 0.174], ["C", 0.3333, 0.6667, 0.174], ["C", 0.3333, 0.1667, 0.174], ["C", 0.5, 0.5, 0.174], ["C", 0.6667, 0.8333, 0.174], ["C", 0.5, 1.0, 0.174], ["C", 0.6667, 0.3333, 0.174], ["C", 0.8333, 0.6667, 0.174], ["C", 0.8333, 0.1667, 0.174], ["Si", 1.0, 0.5, 0.2143], ["Si", 0.1667, 0.8333, 0.2143], ["Si", 0.0, 0.0, 0.2143], ["Si", 0.1667, 0.3333, 0.2143], ["Si", 0.3333, 0.6667, 0.2143], ["Si", 0.3333, 0.1667, 0.2143], ["Si", 0.5, 0.5, 0.2143], ["Si", 0.6667, 0.8333, 0.2143], ["Si", 0.5, 1.0, 0.2143], ["Si", 0.6667, 0.3333, 0.2143], ["Si", 0.8333, 0.6667, 0.2143], ["Si", 0.8333, 0.1667, 0.2143], ["C", 0.1667, 0.6667, 0.2277], ["C", 0.3333, 0.0, 0.2277], ["C", 0.1667, 0.1667, 0.2277], ["C", 0.3333, 0.5, 0.2277], ["C", 0.5, 0.8333, 0.2277], ["C", 0.5, 0.3333, 0.2277], ["C", 0.6667, 0.6667, 0.2277], ["C", 0.8333, 0.0, 0.2277], ["C", 0.6667, 0.1667, 0.2277], ["C", 0.8333, 0.5, 0.2277], ["C", 0.0, 0.8333, 0.2277], ["C", 0.0, 0.3333, 0.2277], ["H", 0.1667, 0.6667, 0.2504], ["H", 0.3333, 0.0, 0.2504], ["H", 0.1667, 0.1667, 0.2504], ["H", 0.3333, 0.5, 0.2504], ["H", 0.5, 0.8333, 0.2504], ["H", 0.5, 0.3333, 0.2504], ["H", 0.6667, 0.6667, 0.2504], ["H", 0.8333, 0.0, 0.2504], ["H", 0.6667, 0.1667, 0.2504], ["H", 0.8333, 0.5, 0.2504], ["H", 0.0, 0.8333, 0.2504], ["H", 0.0, 0.3333, 0.2504], ["Ta", 0.5832, 0.0595, 0.7399], ["O", 0.8037, 0.6533, 0.6169], ["O", 0.723, 0.8608, 0.751], ["O", 0.1588, 0.8135, 0.6171], ["O", 0.9515, 0.5572, 0.765], ["Ta", 0.9625, 0.8398, 0.6903], ["Ta", 0.3135, 0.5509, 0.8446], ["O", 0.8167, 0.6853, 0.9634], ["O", 0.982, 0.0038, 0.7136], ["O", 0.838, 0.8153, 0.6592], ["O", 0.3192, 0.7111, 0.9164], ["O", 0.5208, 0.8843, 0.7191], ["Ta", 0.0256, 0.7477, 0.8859], ["O", 0.8579, 0.3512, 0.8583], ["O", 0.4446, 0.5198, 0.8654], ["O", 0.4656, 0.3433, 0.7163], ["Ta", 0.3826, 0.244, 0.7505], ["O", 0.8668, 0.9204, 0.9201], ["O", 0.8324, 0.3012, 0.6651], ["O", 0.7742, 0.1112, 0.7228], ["O", 0.2809, 0.4605, 0.8106], ["O", 0.9603, 0.8327, 0.7709], ["O", 0.6529, 0.304, 0.6177], ["O", 0.0357, 0.5292, 0.9643], ["O", 0.3597, 0.7391, 0.8311], ["Ta", 0.6671, 0.6558, 0.6435], ["O", 0.1176, 0.93, 0.8658], ["O", 0.1307, 0.5099, 0.6648], ["O", 0.7183, 0.584, 0.7576], ["O", 0.325, 0.2987, 0.6654], ["O", 0.4311, 0.093, 0.7349], ["Ta", 0.617, 0.1775, 0.9321], ["Ta", 0.4945, 0.394, 0.8894], ["Ta", 0.1534, 0.6894, 0.6476], ["O", 0.3485, 0.9843, 0.8221], ["Ta", 0.7394, 0.7314, 0.784], ["O", 0.4862, 0.4951, 0.9657], ["Ta", 0.9004, 0.0943, 0.9365], ["O", 0.207, 0.0817, 0.765], ["O", 0.5268, 0.0088, 0.9662], ["Ge", 0.3339, 0.3405, 0.9502], ["O", 0.5138, 0.9988, 0.6177], ["Ge", 0.8655, 0.0285, 0.7349], ["O", 0.852, 0.7098, 0.8986], ["O", 0.0213, 0.7092, 0.6691], ["Ge", 0.4933, 0.8344, 0.6438], ["O", 0.7571, 0.7417, 0.7078], ["O", 0.0298, 0.5726, 0.9061], ["Ge", 0.4878, 0.3347, 0.6796], ["Ge", 0.3773, 0.5409, 0.7736], ["Ta", 0.8056, 0.4876, 0.8376], ["O", 0.9701, 0.1318, 0.7651], ["Ta", 0.1663, 0.6907, 0.9397], ["O", 0.1749, 0.8279, 0.9671], ["Ta", 0.6571, 0.1736, 0.6466], ["O", 0.5304, 0.9728, 0.7771], ["O", 0.017, 0.0185, 0.6176], ["O", 0.8485, 0.1836, 0.9671], ["O", 0.468, 0.988, 0.916], ["O", 0.998, 0.0405, 0.9658], ["Ta", 0.5854, 0.7467, 0.7123], ["O", 0.1496, 0.8334, 0.9166], ["Ta", 0.0063, 0.3379, 0.6461], ["O", 0.524, 0.2519, 0.9101], ["Ta", 0.2578, 0.0659, 0.842], ["O", 0.7671, 0.3595, 0.8065], ["Ta", 0.1636, 0.1439, 0.6454], ["O", 0.0215, 0.5075, 0.6181], ["O", 0.334, 0.1876, 0.9653], ["O", 0.5367, 0.2036, 0.672], ["O", 0.3098, 0.1604, 0.6177], ["O", 0.6165, 0.5306, 0.916], ["O", 0.0495, 0.7786, 0.7205], ["O", 0.5387, 0.7153, 0.67], ["O", 0.6496, 0.3028, 0.9648], ["O", 0.3796, 0.2266, 0.8615], ["O", 0.4637, 0.6054, 0.7363], ["O", 0.7799, 0.6143, 0.8119], ["O", 0.036, 0.2012, 0.6645], ["O", 0.5122, 0.5207, 0.6179], ["O", 0.7045, 0.0365, 0.9258], ["O", 0.3163, 0.6673, 0.7745], ["O", 0.708, 0.2756, 0.7466], ["O", 0.342, 0.7077, 0.9661], ["O", 0.1475, 0.3197, 0.6178], ["Ta", 0.9652, 0.3805, 0.8905], ["O", 0.336, 0.8124, 0.6634], ["O", 0.6299, 0.5051, 0.669], ["Ta", 0.7441, 0.426, 0.7703], ["O", 0.1821, 0.3425, 0.9654], ["O", 0.5249, 0.318, 0.7777], ["O", 0.1985, 0.8251, 0.7774], ["O", 0.5809, 0.7532, 0.9145], ["O", 0.0029, 0.2377, 0.9085], ["Ge", 0.0435, 0.7388, 0.7555], ["Ta", 0.0352, 0.0303, 0.7863], ["O", 0.5427, 0.6472, 0.793], ["O", 0.835, 0.1922, 0.618], ["O", 0.797, 0.3056, 0.9144], ["Ta", 0.7296, 0.7236, 0.9303], ["O", 0.6589, 0.445, 0.8625], ["O", 0.1463, 0.1199, 0.8199], ["O", 0.8498, 0.91, 0.8058], ["O", 0.6279, 0.9958, 0.6617], ["O", 0.3254, 0.3423, 0.9139], ["O", 0.1481, 0.4627, 0.8673], ["O", 0.1288, 0.9966, 0.6709], ["Ta", 0.5026, 0.851, 0.9349], ["O", 0.6561, 0.8253, 0.9644], ["Ta", 0.3574, 0.8341, 0.7955], ["O", 0.3431, 0.6914, 0.619], ["O", 0.302, 0.3643, 0.7612], ["O", 0.6376, 0.8136, 0.6193], ["O", 0.9895, 0.6368, 0.8513]]}, "structure_after_r2scan": {"lattice_angstrom": [[9.228, 5.328, 0.0], [-9.228, 5.328, 0.0], [0.0, 0.0, 47.007]], "sites_fractional": [["Si", 0.0026, 0.4996, 0.5826], ["Si", 0.1644, 0.829, 0.5825], ["Si", 0.0003, 0.9992, 0.5833], ["Si", 0.1635, 0.3289, 0.5826], ["Si", 0.3341, 0.6681, 0.5829], ["Si", 0.3289, 0.164, 0.583], ["Si", 0.499, 0.4982, 0.5829], ["Si", 0.6618, 0.8288, 0.5831], ["Si", 0.5002, 0.9982, 0.582], ["Si", 0.6627, 0.3267, 0.5832], ["Si", 0.8284, 0.6624, 0.5825], ["Si", 0.8324, 0.1682, 0.5828], ["C", 0.167, 0.6648, 0.5689], ["C", 0.3323, 0.9982, 0.5701], ["C", 0.1647, 0.165, 0.5687], ["C", 0.3314, 0.4984, 0.5706], ["C", 0.4993, 0.8319, 0.5691], ["C", 0.4981, 0.331, 0.5701], ["C", 0.6643, 0.6654, 0.5689], ["C", 0.8308, 0.9981, 0.5712], ["C", 0.6655, 0.1641, 0.5688], ["C", 0.8322, 0.4965, 0.5706], ["C", 0.9973, 0.8305, 0.5701], ["C", 0.9993, 0.3322, 0.5693], ["Si", 0.1669, 0.6662, 0.5292], ["Si", 0.3331, 0.9997, 0.5297], ["Si", 0.1663, 0.1664, 0.5292], ["Si", 0.3328, 0.4996, 0.5298], ["Si", 0.4999, 0.833, 0.5292], ["Si", 0.4995, 0.3328, 0.5297], ["Si", 0.6662, 0.6667, 0.5293], ["Si", 0.8326, 0.9995, 0.53], ["Si", 0.6665, 0.1662, 0.5292], ["Si", 0.8331, 0.4991, 0.5298], ["Si", 0.9994, 0.8329, 0.5297], ["Si", 0.9998, 0.3331, 0.5293], ["C", 0.1667, 0.5, 0.5161], ["C", 0.3333, 0.8333, 0.5161], ["C", 0.1667, 1.0, 0.5161], ["C", 0.3333, 0.3333, 0.5161], ["C", 0.5, 0.6667, 0.5161], ["C", 0.5, 0.1667, 0.5161], ["C", 0.6667, 0.5, 0.5161], ["C", 0.8333, 0.8333, 0.5161], ["C", 0.6667, 1.0, 0.5161], ["C", 0.8333, 0.3333, 0.5161], ["C", 0.0, 0.6667, 0.5161], ["C", 0.0, 0.1667, 0.5161], ["Si", 0.1667, 0.5, 0.4759], ["Si", 0.3333, 0.8333, 0.4759], ["Si", 0.1667, 1.0, 0.4759], ["Si", 0.3333, 0.3333, 0.4759], ["Si", 0.5, 0.6667, 0.4759], ["Si", 0.5, 0.1667, 0.4759], ["Si", 0.6667, 0.5, 0.4759], ["Si", 0.8333, 0.8333, 0.4759], ["Si", 0.6667, 1.0, 0.4759], ["Si", 0.8333, 0.3333, 0.4759], ["Si", 0.0, 0.6667, 0.4759], ["Si", 0.0, 0.1667, 0.4759], ["C", 0.1667, 0.6667, 0.4624], ["C", 0.3333, 0.0, 0.4624], ["C", 0.1667, 0.1667, 0.4624], ["C", 0.3333, 0.5, 0.4624], ["C", 0.5, 0.8333, 0.4624], ["C", 0.5, 0.3333, 0.4624], ["C", 0.6667, 0.6667, 0.4624], ["C", 0.8333, 0.0, 0.4624], ["C", 0.6667, 0.1667, 0.4624], ["C", 0.8333, 0.5, 0.4624], ["C", 0.0, 0.8333, 0.4624], ["C", 0.0, 0.3333, 0.4624], ["Si", 0.1667, 0.6667, 0.4223], ["Si", 0.3333, 0.0, 0.4223], ["Si", 0.1667, 0.1667, 0.4223], ["Si", 0.3333, 0.5, 0.4223], ["Si", 0.5, 0.8333, 0.4223], ["Si", 0.5, 0.3333, 0.4223], ["Si", 0.6667, 0.6667, 0.4223], ["Si", 0.8333, 0.0, 0.4223], ["Si", 0.6667, 0.1667, 0.4223], ["Si", 0.8333, 0.5, 0.4223], ["Si", 0.0, 0.8333, 0.4223], ["Si", 0.0, 0.3333, 0.4223], ["C", 1.0, 0.5, 0.409], ["C", 0.1667, 0.8333, 0.409], ["C", 0.0, 0.0, 0.409], ["C", 0.1667, 0.3333, 0.409], ["C", 0.3333, 0.6667, 0.409], ["C", 0.3333, 0.1667, 0.409], ["C", 0.5, 0.5, 0.409], ["C", 0.6667, 0.8333, 0.409], ["C", 0.5, 1.0, 0.409], ["C", 0.6667, 0.3333, 0.409], ["C", 0.8333, 0.6667, 0.409], ["C", 0.8333, 0.1667, 0.409], ["Si", 1.0, 0.5, 0.3687], ["Si", 0.1667, 0.8333, 0.3687], ["Si", 0.0, 0.0, 0.3687], ["Si", 0.1667, 0.3333, 0.3687], ["Si", 0.3333, 0.6667, 0.3687], ["Si", 0.3333, 0.1667, 0.3687], ["Si", 0.5, 0.5, 0.3687], ["Si", 0.6667, 0.8333, 0.3687], ["Si", 0.5, 1.0, 0.3687], ["Si", 0.6667, 0.3333, 0.3687], ["Si", 0.8333, 0.6667, 0.3687], ["Si", 0.8333, 0.1667, 0.3687], ["C", 0.1667, 0.6667, 0.3553], ["C", 0.3333, 0.0, 0.3553], ["C", 0.1667, 0.1667, 0.3553], ["C", 0.3333, 0.5, 0.3553], ["C", 0.5, 0.8333, 0.3553], ["C", 0.5, 0.3333, 0.3553], ["C", 0.6667, 0.6667, 0.3553], ["C", 0.8333, 0.0, 0.3553], ["C", 0.6667, 0.1667, 0.3553], ["C", 0.8333, 0.5, 0.3553], ["C", 0.0, 0.8333, 0.3553], ["C", 0.0, 0.3333, 0.3553], ["H", 0.1667, 0.6667, 0.3325], ["H", 0.3333, 0.0, 0.3325], ["H", 0.1667, 0.1667, 0.3325], ["H", 0.3333, 0.5, 0.3325], ["H", 0.5, 0.8333, 0.3325], ["H", 0.5, 0.3333, 0.3325], ["H", 0.6667, 0.6667, 0.3325], ["H", 0.8333, 0.0, 0.3325], ["H", 0.6667, 0.1667, 0.3325], ["H", 0.8333, 0.5, 0.3325], ["H", 0.0, 0.8333, 0.3325], ["H", 0.0, 0.3333, 0.3325], ["Si", 0.0052, 0.5036, 0.9992], ["Si", 0.169, 0.8338, 0.0009], ["Si", 0.0011, 0.0059, 0.0001], ["Si", 0.1688, 0.3356, 0.0004], ["Si", 0.3356, 0.6733, 0.0014], ["Si", 0.3341, 0.1686, 0.0004], ["Si", 0.4998, 0.5004, 0.0006], ["Si", 0.666, 0.8315, 0.9999], ["Si", 0.5065, 0.0019, 0.001], ["Si", 0.6651, 0.3283, 0.9991], ["Si", 0.8316, 0.6686, 0.9982], ["Si", 0.8352, 0.168, 0.0011], ["C", 0.1675, 0.6678, 0.0145], ["C", 0.3367, 0.0023, 0.0127], ["C", 0.1683, 0.1688, 0.0139], ["C", 0.3344, 0.5037, 0.0134], ["C", 0.5031, 0.835, 0.0142], ["C", 0.5019, 0.3344, 0.0133], ["C", 0.6668, 0.6663, 0.0131], ["C", 0.8321, 0.9991, 0.0136], ["C", 0.6696, 0.1682, 0.0143], ["C", 0.834, 0.5008, 0.0109], ["C", 0.0002, 0.8355, 0.0119], ["C", 0.0024, 0.336, 0.013], ["Si", 0.1665, 0.6664, 0.054], ["Si", 0.334, 0.0006, 0.0534], ["Si", 0.1668, 0.1669, 0.0537], ["Si", 0.3333, 0.5007, 0.0536], ["Si", 0.5008, 0.8336, 0.0539], ["Si", 0.5006, 0.3335, 0.0534], ["Si", 0.6666, 0.6664, 0.0534], ["Si", 0.8326, 0.9994, 0.0536], ["Si", 0.6671, 0.1669, 0.0539], ["Si", 0.8333, 0.5001, 0.0525], ["Si", 0.9995, 0.8335, 0.0529], ["Si", 0.0006, 0.334, 0.0534], ["C", 0.1667, 0.5, 0.0668], ["C", 0.3333, 0.8333, 0.0668], ["C", 0.1667, 1.0, 0.0668], ["C", 0.3333, 0.3333, 0.0668], ["C", 0.5, 0.6667, 0.0668], ["C", 0.5, 0.1667, 0.0668], ["C", 0.6667, 0.5, 0.0668], ["C", 0.8333, 0.8333, 0.0668], ["C", 0.6667, 1.0, 0.0668], ["C", 0.8333, 0.3333, 0.0668], ["C", 0.0, 0.6667, 0.0668], ["C", 0.0, 0.1667, 0.0668], ["Si", 0.1667, 0.5, 0.1071], ["Si", 0.3333, 0.8333, 0.1071], ["Si", 0.1667, 1.0, 0.1071], ["Si", 0.3333, 0.3333, 0.1071], ["Si", 0.5, 0.6667, 0.1071], ["Si", 0.5, 0.1667, 0.1071], ["Si", 0.6667, 0.5, 0.1071], ["Si", 0.8333, 0.8333, 0.1071], ["Si", 0.6667, 1.0, 0.1071], ["Si", 0.8333, 0.3333, 0.1071], ["Si", 0.0, 0.6667, 0.1071], ["Si", 0.0, 0.1667, 0.1071], ["C", 0.1667, 0.6667, 0.1205], ["C", 0.3333, 0.0, 0.1205], ["C", 0.1667, 0.1667, 0.1205], ["C", 0.3333, 0.5, 0.1205], ["C", 0.5, 0.8333, 0.1205], ["C", 0.5, 0.3333, 0.1205], ["C", 0.6667, 0.6667, 0.1205], ["C", 0.8333, 0.0, 0.1205], ["C", 0.6667, 0.1667, 0.1205], ["C", 0.8333, 0.5, 0.1205], ["C", 0.0, 0.8333, 0.1205], ["C", 0.0, 0.3333, 0.1205], ["Si", 0.1667, 0.6667, 0.1607], ["Si", 0.3333, 0.0, 0.1607], ["Si", 0.1667, 0.1667, 0.1607], ["Si", 0.3333, 0.5, 0.1607], ["Si", 0.5, 0.8333, 0.1607], ["Si", 0.5, 0.3333, 0.1607], ["Si", 0.6667, 0.6667, 0.1607], ["Si", 0.8333, 0.0, 0.1607], ["Si", 0.6667, 0.1667, 0.1607], ["Si", 0.8333, 0.5, 0.1607], ["Si", 0.0, 0.8333, 0.1607], ["Si", 0.0, 0.3333, 0.1607], ["C", 1.0, 0.5, 0.174], ["C", 0.1667, 0.8333, 0.174], ["C", 0.0, 0.0, 0.174], ["C", 0.1667, 0.3333, 0.174], ["C", 0.3333, 0.6667, 0.174], ["C", 0.3333, 0.1667, 0.174], ["C", 0.5, 0.5, 0.174], ["C", 0.6667, 0.8333, 0.174], ["C", 0.5, 1.0, 0.174], ["C", 0.6667, 0.3333, 0.174], ["C", 0.8333, 0.6667, 0.174], ["C", 0.8333, 0.1667, 0.174], ["Si", 1.0, 0.5, 0.2143], ["Si", 0.1667, 0.8333, 0.2143], ["Si", 0.0, 0.0, 0.2143], ["Si", 0.1667, 0.3333, 0.2143], ["Si", 0.3333, 0.6667, 0.2143], ["Si", 0.3333, 0.1667, 0.2143], ["Si", 0.5, 0.5, 0.2143], ["Si", 0.6667, 0.8333, 0.2143], ["Si", 0.5, 1.0, 0.2143], ["Si", 0.6667, 0.3333, 0.2143], ["Si", 0.8333, 0.6667, 0.2143], ["Si", 0.8333, 0.1667, 0.2143], ["C", 0.1667, 0.6667, 0.2277], ["C", 0.3333, 0.0, 0.2277], ["C", 0.1667, 0.1667, 0.2277], ["C", 0.3333, 0.5, 0.2277], ["C", 0.5, 0.8333, 0.2277], ["C", 0.5, 0.3333, 0.2277], ["C", 0.6667, 0.6667, 0.2277], ["C", 0.8333, 0.0, 0.2277], ["C", 0.6667, 0.1667, 0.2277], ["C", 0.8333, 0.5, 0.2277], ["C", 0.0, 0.8333, 0.2277], ["C", 0.0, 0.3333, 0.2277], ["H", 0.1667, 0.6667, 0.2504], ["H", 0.3333, 0.0, 0.2504], ["H", 0.1667, 0.1667, 0.2504], ["H", 0.3333, 0.5, 0.2504], ["H", 0.5, 0.8333, 0.2504], ["H", 0.5, 0.3333, 0.2504], ["H", 0.6667, 0.6667, 0.2504], ["H", 0.8333, 0.0, 0.2504], ["H", 0.6667, 0.1667, 0.2504], ["H", 0.8333, 0.5, 0.2504], ["H", 0.0, 0.8333, 0.2504], ["H", 0.0, 0.3333, 0.2504], ["Ta", 0.5859, 0.0377, 0.7421], ["O", 0.8022, 0.6503, 0.6169], ["O", 0.7238, 0.8289, 0.7607], ["O", 0.1602, 0.8102, 0.6167], ["O", 0.9522, 0.5248, 0.7638], ["Ta", 0.9749, 0.8344, 0.6897], ["Ta", 0.3131, 0.5243, 0.8443], ["O", 0.8146, 0.6742, 0.9632], ["O", 0.9931, 0.9814, 0.717], ["O", 0.832, 0.7934, 0.6622], ["O", 0.3144, 0.6988, 0.9165], ["O", 0.5035, 0.8552, 0.7203], ["Ta", 0.0097, 0.7142, 0.8854], ["O", 0.8548, 0.3041, 0.859], ["O", 0.4469, 0.4915, 0.8639], ["O", 0.4577, 0.3142, 0.7172], ["Ta", 0.3771, 0.2119, 0.7517], ["O", 0.8639, 0.9019, 0.9204], ["O", 0.8346, 0.3, 0.665], ["O", 0.767, 0.0639, 0.7255], ["O", 0.2703, 0.4321, 0.8108], ["O", 0.9582, 0.7975, 0.771], ["O", 0.6523, 0.2999, 0.6175], ["O", 0.0315, 0.5205, 0.9644], ["O", 0.3616, 0.7134, 0.831], ["Ta", 0.6613, 0.6453, 0.6429], ["O", 0.1105, 0.8872, 0.8632], ["O", 0.1374, 0.5052, 0.6643], ["O", 0.7199, 0.5546, 0.7571], ["O", 0.3226, 0.2909, 0.666], ["O", 0.433, 0.0672, 0.7351], ["Ta", 0.6222, 0.1645, 0.9335], ["Ta", 0.492, 0.3695, 0.8897], ["Ta", 0.159, 0.6839, 0.6464], ["O", 0.3454, 0.9587, 0.8213], ["Ta", 0.7372, 0.6939, 0.7859], ["O", 0.4859, 0.491, 0.9653], ["Ta", 0.897, 0.0758, 0.9369], ["O", 0.2058, 0.048, 0.7664], ["O", 0.5282, 0.0005, 0.9664], ["Ge", 0.3332, 0.3339, 0.9504], ["O", 0.5165, 0.9956, 0.6172], ["Ge", 0.8483, 0.9681, 0.7368], ["O", 0.8393, 0.6923, 0.8964], ["O", 0.0268, 0.7033, 0.6679], ["Ge", 0.4947, 0.8336, 0.6418], ["O", 0.7397, 0.7753, 0.7104], ["O", 0.0272, 0.5502, 0.9063], ["Ge", 0.484, 0.3254, 0.6807], ["Ge", 0.3776, 0.5125, 0.7727], ["Ta", 0.7973, 0.4334, 0.8381], ["O", 0.9578, 0.0832, 0.7674], ["Ta", 0.1623, 0.6796, 0.94], ["O", 0.1753, 0.8213, 0.9667], ["Ta", 0.66, 0.1708, 0.6462], ["O", 0.5328, 0.9503, 0.7788], ["O", 0.0145, 0.0117, 0.6177], ["O", 0.8417, 0.1707, 0.9664], ["O", 0.4678, 0.9744, 0.9166], ["O", 0.9979, 0.0314, 0.9659], ["Ta", 0.5467, 0.7156, 0.7084], ["O", 0.1287, 0.8081, 0.9163], ["Ta", 0.0076, 0.3338, 0.6462], ["O", 0.5269, 0.2359, 0.9116], ["Ta", 0.2564, 0.0375, 0.8429], ["O", 0.7677, 0.3117, 0.8062], ["Ta", 0.1631, 0.1411, 0.6446], ["O", 0.0252, 0.5034, 0.6177], ["O", 0.333, 0.1818, 0.9654], ["O", 0.5376, 0.201, 0.6709], ["O", 0.3094, 0.1585, 0.6173], ["O", 0.6162, 0.5128, 0.9152], ["O", 0.0357, 0.7445, 0.7195], ["O", 0.5226, 0.6989, 0.6663], ["O", 0.6508, 0.2963, 0.9649], ["O", 0.3669, 0.1927, 0.865], ["O", 0.4488, 0.5733, 0.7351], ["O", 0.7738, 0.5527, 0.8095], ["O", 0.0329, 0.1929, 0.6642], ["O", 0.5106, 0.5106, 0.6176], ["O", 0.7017, 0.0171, 0.9257], ["O", 0.325, 0.6446, 0.7749], ["O", 0.7103, 0.2486, 0.7475], ["O", 0.3406, 0.7005, 0.9663], ["O", 0.1475, 0.3128, 0.6177], ["Ta", 0.9688, 0.3578, 0.8909], ["O", 0.3396, 0.8113, 0.6624], ["O", 0.6189, 0.5035, 0.6717], ["Ta", 0.7463, 0.3999, 0.772], ["O", 0.1821, 0.3383, 0.9651], ["O", 0.5233, 0.2864, 0.778], ["O", 0.1998, 0.793, 0.7754], ["O", 0.5744, 0.7345, 0.915], ["O", 0.0061, 0.2175, 0.9089], ["Ge", 0.0402, 0.7069, 0.7546], ["Ta", 0.0312, 0.9915, 0.7883], ["O", 0.5377, 0.5972, 0.7941], ["O", 0.8363, 0.1906, 0.6178], ["O", 0.8006, 0.2879, 0.9149], ["Ta", 0.7236, 0.7057, 0.9301], ["O", 0.6488, 0.3999, 0.862], ["O", 0.149, 0.0941, 0.8206], ["O", 0.862, 0.8582, 0.8109], ["O", 0.6302, 0.9913, 0.6609], ["O", 0.3258, 0.3293, 0.9141], ["O", 0.1489, 0.4415, 0.8675], ["O", 0.1303, 0.9895, 0.6701], ["Ta", 0.4991, 0.8365, 0.9355], ["O", 0.6548, 0.8176, 0.9645], ["Ta", 0.3563, 0.8084, 0.7958], ["O", 0.3427, 0.6891, 0.6181], ["O", 0.2977, 0.3328, 0.7621], ["O", 0.6379, 0.8073, 0.6188], ["O", 0.9738, 0.591, 0.8521]]}, "definitions": "The barrier for holes is the channel's valence edge less the insulator's, and that for electrons is the insulator's conduction edge less the channel's. By our own rule, the glass's valence edge passes over one filled level for every 20 anions, which in oxides usually puts it 0.2 to 0.7 eV under the highest, and with nitrogen can put it further. Its conduction edge passes over up to as many empty levels that are spread over fewer than ten atoms.", "run_times": ["r²SCAN and HSE06 on the channel's crystal (8 atoms): 8 s on 16 vCPUs (Intel Xeon).", "melt, quench and vibrations of the glass with PET-MAD, 6 runs (102 atoms): 1,553 to 2,145 s each on 4 vCPUs (AMD EPYC).", "r²SCAN relaxation of the glass in the DFT code, 6 runs (102 atoms): 282 to 823 s each on 16 vCPUs (Intel Xeon).", "levels of the glass in the DFT code, once with HSE06 and twice with dielectric-dependent PBE0, 6 runs (102 atoms): 458 to 1,643 s each on 16 vCPUs (Intel Xeon).", "melt and quench of the insulator on the channel with PET-MAD, 10 runs (282 atoms): 891 to 1,731 s each on 16 vCPUs (AMD EPYC, Intel Xeon).", "r²SCAN relaxation of the stack in the DFT code, 10 runs (378 atoms): 292 to 641 s each on 16 vCPUs (Intel Xeon)."]}